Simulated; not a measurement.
{"formula": "Sc3Ni4Sn2Si2", "space_group": "Immm", "property": "optical response and colour of a metal", "method": {"name": "r²SCAN", "program": "dft", "known_error": "In our tests on 21 metals, its reflectance near 633 nm missed the measured one by 4 percentage points in the median, but by 19 to 28 in copper, TiN and AuAl₂, and in an earlier test by 38 in VN."}, "notes": ["The spectrum is that of independent particles, without local fields or spin–orbit coupling. The free electrons' damping isn't calculated, but taken as 0.1 eV. The transitions between bands are smeared by 0.1 eV, and their lifetimes, which would smooth peaks and dips, are left out.", "A reflectance is a flat surface's at normal incidence, and the colour is that of its mirror reflection in daylight. They and ε are means over polarisations. The film is free-standing and has that mean ε, and the sunlight is AM1.5G. The sphere is far smaller than the wavelength, and a value for a range is a mean over photon energy. The dip is the lowest clear local minimum from 390 to 750 nm, and its place is only rough.", "The lowest plasmon is taken as the first energy at which ε₁ rises through zero with an ε₂ under 2, or under 5 if that zero is sharp. The strongest peak of energy loss can lie far higher. Over 8 eV ε₁ often grazes zero, so the plasmon can be many eV wide, and another zero could have counted. Its energy hasn't been tested against measurement."], "structure": {"cell": {"a": 3.924, "b": 6.699, "c": 13.305}, "sites": [["Sc", "2a", 0, 0, 0], ["Sc", "4j", 0.5, 0, 0.3648], ["Ni", "8l", 0, 0.305, 0.3106], ["Sn", "4h", 0, 0.2064, 0.5], ["Si", "4i", 0, 0, 0.2187]], "relaxed_in": "r²SCAN", "starting_structure": "a calculated one from the Open Quantum Materials Database"}, "values": {"unscreened_plasma_energy_of_free_electrons_eV": 2.67, "least_unscreened_plasma_energy_over_polarisations_eV": 2.24, "polarisation_of_plasmon_and_onset": "along a", "lowest_plasmon_eV": 16.56, "interband_onset_eV": null, "reflectance_percent": {"450 nm": 50, "550 nm": 53, "633 nm": 48, "650 nm": 48}, "permittivity_at_633_nm": {"ε1": 8.4, "ε2": 19}, "dip_in_reflectance": {"wavelength_nm": 650, "reflectance_percent": 48}, "interband_ε2": {"0.5 eV": 36, "0.75 eV": 19, "1 eV": 23, "1.25 eV": 22, "1.5 eV": 22, "2 eV": 20, "3 eV": 13, "5 eV": 9.0}, "colour_CIELAB": {"L*": 77, "a*": -3, "b*": 2, "C*": 4}, "sunlight_absorbed_by_an_opaque_piece_percent": 49, "daylight_through_a_10_nm_film_percent": 21, "width_of_hyperbolic_range_eV": 0.0, "absorption_of_a_small_sphere_in_water_um2_per_um3": {"400 to 700 nm": 14, "700 to 1350 nm": 5.0}, "mean_interband_ε2_from_800_to_2500_nm": 23}, "ground_state": {"method": "r²SCAN", "program": "dft", "energy_above_hull_meV_per_atom": 38, "magnetic_order": "none"}, "notes_on_the_results": {"notes": ["The free electrons' plasma energy is 2.67 eV (3.3 along a, 2.3 along b and 2.2 along c). The plasmon is given for light polarised along a, where the crystal conducts best. That polarisation's ε₁ first rises through zero at 0.81 eV, but with an ε₂ of 16 that is too damped to count as a plasmon. The lowest zero that is sharp, or has little loss, is the plasmon at 16.56 eV.", "For light polarised along a, the ε₂ of the transitions between bands is already over 1 at 0.3 eV, the lowest energy that is looked at, so no onset is given. A clear window, in which it stays under 1 just above the plasmon, is looked for only where the plasmon lies under 5 eV.", "At 633 nm, depending on the polarisation, it reflects 46% along a, 50% along b and 49% along c, a contrast of 4 points.", "The absorption of a small sphere of it in water has no strong, clear peak between 0.5 and 5 eV, but rises to 51 μm² per μm³ by 5 eV. The sphere's plasmon needs ε₁ near −3.5 and a small ε₂.", "From 2.37 eV to 3.60 eV, ε₁ is negative for one polarisation and positive for another, and that is the widest of several such stretches. But to count as hyperbolic it has to be larger in size than ε₂ in both, and no such range is 0.05 eV wide. Within that stretch it comes nearest at 2.82 eV, where ε is −0.71 + 15i along a, −2.1 + 15i along b and 2.3 + 16i along c."]}, "run_times": {"this_property": ["r²SCAN single point with independent-particle optics (11 atoms, 432 k-points, 160 bands, k·p interpolation between the k-points): 3.5 min on 4 vCPUs (AMD EPYC)."]}}